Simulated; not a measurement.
{"formula": "Sc4SiSe3", "space_group": "I4/mmm", "property": "electric field gradients and quadrupole couplings", "method": {"name": "r²SCAN", "program": "dft", "known_error": "In our tests on 74 crystals, 83 quadrupole couplings of various elements lay typically 10% from the measured ones, and within 25% four times in five, though small ones can be far off."}, "notes": ["The gradients are for atoms at rest. Vzz is the tensor's principal value of largest size. A coupling is the size of eQVzz/h, for the isotope's tabulated quadrupole moment Q (Stone, IAEA, INDC(NDS)-0833, 2021). A site's number counts its element's sites in the structure's order."], "caution": "Some of these results are doubtful; see the notes after them.", "values": {"sites": {"Sc1": {"Vzz_1e21_V_per_m2": -3.79, "asymmetry": 0.12, "Vzz_axis": "at right angles to c (towards a neighbouring Si)", "isotope": "45Sc", "quadrupole_coupling_size_MHz": 20.2, "highest_NQR_line_MHz": 4.32}, "Sc2": {"Vzz_1e21_V_per_m2": -1.71, "asymmetry": 0.0, "Vzz_axis": "along c (along its bonds to Se and Si)", "isotope": "45Sc", "quadrupole_coupling_size_MHz": 9.1, "highest_NQR_line_MHz": 1.95}, "Si": {"Vzz_1e21_V_per_m2": -1.48, "asymmetry": 0.0}, "Se1": {"Vzz_1e21_V_per_m2": 4.21, "asymmetry": 0.0}, "Se2": {"Vzz_1e21_V_per_m2": null}}}, "structure": {"cell": {"a": 5.449, "c": 11.011}, "sites": [["Sc", "4c", 0, 0.5, 0], ["Sc", "4e", 0, 0, 0.2375], ["Si", "2a", 0, 0, 0], ["Se", "2b", 0, 0, 0.5], ["Se", "4d", 0, 0.5, 0.25]], "relaxed_in": "r²SCAN", "starting_structure": "a calculated one from the Alexandria database"}, "ground_state": {"method": "r²SCAN", "program": "dft", "energy_above_hull_meV_per_atom": 3, "magnetic_order": "none"}, "notes_on_the_results": {"notes": ["In 10²¹ V/m², Vzz comes out as −0.18 (asymmetry 0.00) at Se2. That isn't given as a value, since it changes much with the k-points.", "At Si and Se1, a coarser mesh of k-points may change the gradient by up to a quarter, or by 0.04 × 10²¹ V/m² where it is small."]}, "run_times": {"this_property": ["r²SCAN single point with electric field gradients (8 atoms, 15×15×15 k-mesh): 14 s on 16 vCPUs (AMD EPYC).", "r²SCAN single point with electric field gradients (8 atoms, 1,152 k-points): 13 s on 4 vCPUs (AMD EPYC).", "Together these used 4.6 vCPU-minutes."]}}